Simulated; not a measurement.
{"formula": "LaSiF7", "space_group": "P2_1/c", "property": "electric field gradients and quadrupole couplings", "method": {"name": "r²SCAN", "program": "dft", "known_error": "In our tests on 74 crystals, 83 quadrupole couplings of various elements lay typically 10% from the measured ones, and within 25% four times in five, though small ones can be far off."}, "notes": ["The gradients are for atoms at rest. Vzz is the tensor's principal value of largest size. A coupling is the size of eQVzz/h, for the isotope's tabulated quadrupole moment Q (Stone, IAEA, INDC(NDS)-0833, 2021). A site's number counts its element's sites in the structure's order.", "The remaining notes are on the crystal's structure and ground state.", "The gap of a halide in r²SCAN is typically 25 to 35% too narrow, by our tests."], "caution": "Some of these results are doubtful; see the notes after them.", "structure": {"cell": {"a": 9.026, "b": 5.117, "c": 12.218, "beta": 120.07}, "sites": [["La", "4e", 0.1877, 0.2404, 0.2586], ["Si", "4e", 0.2824, 0.745, 0.0425], ["F", "4e", 0.0653, 0.7391, 0.9554], ["F", "4e", 0.052, 0.6788, 0.7208], ["F", "4e", 0.274, 0.5483, 0.1507], ["F", "4e", 0.274, 0.007, 0.1229], ["F", "4e", 0.2902, 0.0193, 0.4625], ["F", "4e", 0.2918, 0.5575, 0.4355], ["F", "4e", 0.5019, 0.2431, 0.3698]], "relaxed_in": "r²SCAN", "starting_structure": "a guess, made by putting other elements into a known structure and scaling its cell"}, "values": {"sites": {"La": {"Vzz_1e21_V_per_m2": 12.7, "asymmetry": 0.71, "Vzz_axis": "at 64° to its shortest bond (to F)", "isotope": "139La", "quadrupole_coupling_size_MHz": 63.1, "highest_NQR_line_MHz": 12.8}, "Si": {"Vzz_1e21_V_per_m2": -0.24, "asymmetry": 0.3}, "F1": {"Vzz_1e21_V_per_m2": 13.0, "asymmetry": 0.06}, "F2": {"Vzz_1e21_V_per_m2": -3.67, "asymmetry": 0.81}, "F3": {"Vzz_1e21_V_per_m2": 13.5, "asymmetry": 0.06}, "F4": {"Vzz_1e21_V_per_m2": 13.3, "asymmetry": 0.02}, "F5": {"Vzz_1e21_V_per_m2": 13.0, "asymmetry": 0.03}, "F6": {"Vzz_1e21_V_per_m2": 13.5, "asymmetry": 0.07}, "F7": {"Vzz_1e21_V_per_m2": 13.8, "asymmetry": 0.05}}}, "ground_state": {"method": "r²SCAN", "program": "dft", "energy_above_hull_meV_per_atom": 0, "magnetic_order": "none"}, "notes_on_the_results": {"notes": ["Where the asymmetry is near 1, Vzz's sign and axis say little.", "The remaining notes are on the crystal's structure and ground state.", "The crystal's relaxation moved far from the starting structure."]}, "run_times": {"this_property": ["r²SCAN single point with electric field gradients (36 atoms, 80 k-points): 19 s on 16 vCPUs (Intel Xeon)."]}}